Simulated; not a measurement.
{"formula": "Au(SeO3)Cl", "space_group": "P-1", "property": "electric field gradients and quadrupole couplings", "method": {"name": "r²SCAN+rVV10", "program": "dft", "known_error": "These runs use's own PAW data, which differ from the ground state's."}, "notes": ["The gradients are for atoms at rest. Vzz is the tensor's principal value of largest size. A coupling is the size of eQVzz/h, for the isotope's tabulated quadrupole moment Q (Stone, IAEA, INDC(NDS)-0833, 2021). A site's number counts its element's sites in the structure's order.", "Spin–orbit coupling is left out, which can move the gradients at and beside Au. In our tests it moved some heavy elements' by next to nothing, and Bi's in Bi₂Se₃ by over half.", "The remaining notes are on the crystal's structure and ground state.", "In our tests on compounds of Rh, Ir, Pd, Pt or Au with oxygen or a halogen, the gap in r²SCAN+rVV10 was typically 30 to 50% narrower than HSE06's, which may itself be too wide."], "caution": "Some of these results are doubtful; see the notes after them.", "values": {"sites": {"Au1": {"Vzz_1e21_V_per_m2": -4.43, "asymmetry": 0.94, "Vzz_axis": "at 24° to its shortest bond (to O)", "isotope": "197Au", "quadrupole_coupling_size_MHz": 58.6, "highest_NQR_line_MHz": 33.3}, "Au2": {"Vzz_1e21_V_per_m2": 3.63, "asymmetry": 0.5, "Vzz_axis": "at 19° to its shortest bond (to O)", "isotope": "197Au", "quadrupole_coupling_size_MHz": 48.0, "highest_NQR_line_MHz": 24.9}, "Au3": {"Vzz_1e21_V_per_m2": -3.56, "asymmetry": 0.93, "Vzz_axis": "at 88° to its shortest bond (to O)", "isotope": "197Au", "quadrupole_coupling_size_MHz": 47.0, "highest_NQR_line_MHz": 26.7}, "Se1": {"Vzz_1e21_V_per_m2": -34.6, "asymmetry": 0.11}, "Se2": {"Vzz_1e21_V_per_m2": -34.2, "asymmetry": 0.12}, "Cl1": {"Vzz_1e21_V_per_m2": 27.2, "asymmetry": 0.08, "isotope": "35Cl", "quadrupole_coupling_size_MHz": 53.8, "highest_NQR_line_MHz": 26.9}, "Cl2": {"Vzz_1e21_V_per_m2": 29.4, "asymmetry": 0.03, "isotope": "35Cl", "quadrupole_coupling_size_MHz": 58.0, "highest_NQR_line_MHz": 29.0}, "O1": {"Vzz_1e21_V_per_m2": -14.5, "asymmetry": 0.94, "isotope": "17O", "quadrupole_coupling_size_MHz": 8.96, "highest_NQR_line_MHz": 2.39}, "O2": {"Vzz_1e21_V_per_m2": 14.3, "asymmetry": 0.92, "isotope": "17O", "quadrupole_coupling_size_MHz": 8.84, "highest_NQR_line_MHz": 2.37}, "O3": {"Vzz_1e21_V_per_m2": 14.9, "asymmetry": 0.98, "isotope": "17O", "quadrupole_coupling_size_MHz": 9.22, "highest_NQR_line_MHz": 2.45}, "O4": {"Vzz_1e21_V_per_m2": -15.4, "asymmetry": 0.88, "isotope": "17O", "quadrupole_coupling_size_MHz": 9.52, "highest_NQR_line_MHz": 2.57}, "O5": {"Vzz_1e21_V_per_m2": 13.9, "asymmetry": 0.78, "isotope": "17O", "quadrupole_coupling_size_MHz": 8.59, "highest_NQR_line_MHz": 2.35}, "O6": {"Vzz_1e21_V_per_m2": 14.4, "asymmetry": 0.83, "isotope": "17O", "quadrupole_coupling_size_MHz": 8.92, "highest_NQR_line_MHz": 2.42}}}, "structure": {"cell": {"a": 4.171, "b": 9.725, "c": 10.543, "alpha": 80.25, "beta": 87.65, "gamma": 86.92}, "sites": [["Au", "1a", 0, 0, 0], ["Au", "1b", 0, 0, 0.5], ["Au", "2i", 0.003, 0.5801, 0.1864], ["Se", "2i", 0.2212, 0.7134, 0.8982], ["Se", "2i", 0.3072, 0.1337, 0.7263], ["Cl", "2i", 0.2719, 0.1992, 0.432], ["Cl", "2i", 0.357, 0.497, 0.654], ["O", "2i", 0.0288, 0.7628, 0.2457], ["O", "2i", 0.0864, 0.0043, 0.6831], ["O", "2i", 0.0695, 0.3982, 0.1261], ["O", "2i", 0.0886, 0.1706, 0.0699], ["O", "2i", 0.3447, 0.6468, 0.0502], ["O", "2i", 0.3766, 0.0459, 0.8788]], "relaxed_in": "r²SCAN+rVV10", "starting_structure": "a measured one from the Crystallography Open Database"}, "ground_state": {"method": "r²SCAN+rVV10", "program": "dft", "energy_above_hull_meV_per_atom": 0, "magnetic_order": "none"}, "notes_on_the_results": {"notes": ["By Löwdin's projections in the DFT code, Au1's d orbitals hold 8.98 electrons, and dxy + dx²−y² − (dxz + dyz)/2 − dz² is +0.19, with z along the axis of Vzz; Au2's d orbitals hold 9.10 electrons, and dxy + dx²−y² − (dxz + dyz)/2 − dz² is +0.35, with z along the axis of Vzz; Au3's d orbitals hold 9.04 electrons, and dxy + dx²−y² − (dxz + dyz)/2 − dz² is −0.49, with z along the axis of Vzz. These counts move charge from anions to cations, so they compare only between sites with like neighbours, and to about 0.03 electron. A positive imbalance makes Vzz more positive, but uneven p orbitals, which aren't counted, often outweigh it.", "The gradient at Au1, Au2 and Au3 is less sure than the known error says. Those of linear gold(I) were 11 to 38% too small, and those of square-planar gold(III) up to 1.9 mm/s off, most of all where the measured one is near zero.", "Where the asymmetry is near 1, Vzz's sign and axis say little."]}, "run_times": {"this_property": ["r²SCAN+rVV10 single point with electric field gradients (24 atoms, 96 k-points): 3.1 min on 4 vCPUs (Intel Xeon).", "r²SCAN+rVV10 single point (24 atoms, 96 k-points): 57 s on 16 vCPUs (AMD EPYC).", "Together these used 28 vCPU-minutes."]}}